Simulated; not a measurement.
{"formula": "C8H8BF2LiN2O4", "space_group": "P2_1/m", "property": "spin–orbit splittings at the band edges", "method": {"name": "r²SCAN with spin–orbit coupling", "program": "dft", "known_error": "In our tests on 11 semiconductors with no atom heavier than tellurium, r²SCAN's split-off energies were typically 5% under the measured ones (in Carrier and Wei, arXiv:cond-mat/0403409), while its gaps are usually too narrow, and its spin splittings have had only one test against measurement (Sakano et al., arXiv:1205.3005)."}, "notes": ["The bands, and so the gap, were made self-consistent with spin–orbit coupling, with no atom moved.", "The crystal has an inversion, which with time reversal keeps every level twofold, so no band's spins are split.", "Coordinates of k are in the reciprocal axes of the conventional cell.", "The remaining notes are on the crystal's structure and ground state.", "The gap in r²SCAN+rVV10 is typically 20 to 30% too narrow, by our tests."], "caution": "The crystal's structure or ground state is in some doubt; see the notes after the results.", "values": {"r²SCAN_gap_without_the_coupling_eV": 4.22, "r²SCAN_gap_with_the_coupling_eV": 4.22, "valence_top_at": "Γ", "conduction_bottom_at": "near k = (0.42, 0, −0.5)", "valence_spin_splitting_meV": 0, "valence_spin_splitting_coefficient_α_eV_Å": 0, "conduction_spin_splitting_meV": 0, "conduction_spin_splitting_coefficient_α_eV_Å": 0}, "structure": {"cell": {"a": 6.195, "b": 15.369, "c": 6.029, "beta": 115.08}, "sites": [["Li", "2e", 0.1846, 0.25, 0.4285], ["B", "2e", 0.6415, 0.25, 0.9575], ["C", "4f", 0.0764, 0.6089, 0.3712], ["C", "4f", 0.1105, 0.5275, 0.03], ["C", "4f", 0.2271, 0.5539, 0.3006], ["C", "4f", 0.4305, 0.2002, 0.1634], ["O", "4f", 0.3341, 0.1568, 0.2631], ["O", "4f", 0.4493, 0.6729, 0.956], ["N", "4f", 0.0425, 0.1524, 0.571], ["H", "4f", 0.0667, 0.5854, 0.9148], ["H", "4f", 0.2443, 0.0092, 0.9956], ["H", "4f", 0.2696, 0.4957, 0.4158], ["H", "4f", 0.393, 0.5895, 0.3446], ["F", "2e", 0.5485, 0.25, 0.7046], ["F", "2e", 0.8874, 0.25, 0.0605]], "relaxed_in": "r²SCAN+rVV10", "starting_structure": "a measured one from the Crystallography Open Database"}, "ground_state": {"method": "r²SCAN+rVV10", "program": "dft", "energy_above_hull_meV_per_atom": 226, "magnetic_order": "none"}, "notes_on_the_results": {"notes": ["Without the coupling, neither edge is a threefold level that lies clear of the other bands, so no split-off energy is given.", "The remaining notes are on the crystal's structure and ground state.", "Its volume ends 6% smaller than in the measured structure from which it began."]}, "run_times": {"this_property": ["r²SCAN single point, 2 runs (52 atoms): 9 s (20 k-points) and 18 s (72 k-points) on 16 vCPUs (AMD EPYC).", "r²SCAN single point with band energies, 2 runs (52 atoms, 20 k-points): 12 s (bands at 26 k-points) and 22 s (bands at 60 k-points) on 16 vCPUs (AMD EPYC).", "r²SCAN+SOC single point with band energies (52 atoms, 20 k-points, with a search for the band edges over many further k-points): 32 s on 16 vCPUs (AMD EPYC).", "Together these used 25 vCPU-minutes."]}}